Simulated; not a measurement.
{"formula": "LiV3O6", "space_group": "P1", "property": "magnetic ground state among collinear orders", "method": {"name": "r²SCAN+U (U = 1 eV on V)", "program": "dft", "known_error": "On oxides and halides with a U in our tests, it told rightly whether a magnet has a net moment or is an antiferromagnet in 158 of 184, missed measured ordered moments by 0.3 μB on average, and gave an order to 10 of 11 that really have none. Its competing phases and elements may have used any of our builds. Put on one zero, their energies agreed within 0.13 meV per atom in nine of ten, but about one magnetic run in fifty ended in another state."}, "notes": ["The moments are spins alone, and a site's is that within a sphere whose radius is about 0.4 of its atom's shortest bond.", "A label such as V1 counts that element's sites, in the structure's order.", "The crystal lies 32 meV per atom above another structure of this formula, one built by analogy with a form of LiMn₃O₆, in space group Cm.", "In our tests on oxides, the gap in r²SCAN with a U missed measured ones by 0.5 eV on average, and was about as often too wide as too narrow."], "caution": "Some of these results are doubtful; see the notes after them.", "structure": {"cell": {"a": 4.887, "b": 4.988, "c": 5.343, "alpha": 62.95, "beta": 89.78, "gamma": 61.27}, "sites": [["Li", "1a", 0, 0, 0], ["V", "1a", 0.2112, 0.5558, 0.6401], ["V", "1a", 0.5051, 0.9909, 0.5343], ["V", "1a", 0.6968, 0.5792, 0.1404], ["O", "1a", 0.1119, 0.4325, 0.3571], ["O", "1a", 0.3364, 0.7432, 0.8326], ["O", "1a", 0.4158, 0.7605, 0.3537], ["O", "1a", 0.5799, 0.091, 0.8367], ["O", "1a", 0.7884, 0.0717, 0.3614], ["O", "1a", 0.9334, 0.4899, 0.8344]], "relaxed_in": "r²SCAN+U (U = 1 eV on V)", "starting_structure": "a calculated one from the Materials Project"}, "values": {"magnetic_order": "antiferromagnetic", "kind_of_order_is_decided_in_this_method": false, "net_moment_μB_per_formula_unit": 0.0, "site_moments_μB": {"V1": [0.75, -0.75], "V2": [0.81, -0.81], "V3": [1.44, -1.44], "O5": [0.06, -0.06], "O6": [0.07, -0.07]}, "list_of_orders": [{"order": "parallel spins", "energy_meV_per_magnetic_atom": 0}, {"order": "the ground state's order (spins opposed in none of the V2–V3 pairs at 2.78 Å, all of the V1–V2 pairs at 2.87 Å, none at 2.91 Å, none of the V2–V3 pairs at 3.32 Å, all of the V1–V3 pairs at 3.58 Å, none at 3.66 Å, none at 3.67 Å and all at 3.70 Å)", "energy_meV_per_magnetic_atom": 6.3}, {"order": "spins opposed in all of the V2–V3 pairs at 2.78 Å, none of the V1–V2 pairs at 2.87 Å, all at 2.91 Å, none of the V2–V3 pairs at 3.32 Å, none of the V1–V3 pairs at 3.58 Å, none at 3.66 Å, none at 3.67 Å and all at 3.70 Å", "energy_meV_per_magnetic_atom": 10.6}, {"order": "spins opposed in all of the V2–V3 pairs at 2.78 Å, none of the V1–V2 pairs at 2.87 Å, none at 2.91 Å, none of the V2–V3 pairs at 3.32 Å, none of the V1–V3 pairs at 3.58 Å, all at 3.66 Å, all at 3.67 Å and all at 3.70 Å", "energy_meV_per_magnetic_atom": 16.6}]}, "ground_state": {"method": "r²SCAN+U", "program": "dft", "energy_above_hull_meV_per_atom": 32}, "notes_on_the_results": {"notes": ["The lowest orders lie so close that the rougher and the final runs rank them differently, so the kind of order isn't decided.", "By their coarse meshes of k-points, the list's energies can be several meV off.", "Spins are parallel out to 2.78 Å, and opposed in all of the V1–V2 pairs at 2.81 Å and in none at 2.94 Å. The pairs that O bridges at over 140° are V–O–V at 3.66 Å (143°), all parallel.", "This is the lowest state found from 33 collinear starts. The list's distances and energies, per V, are from rougher runs with fewer k-points, on the structure relaxed from parallel spins. With the two compared states relaxed and with the full k-points, this state lies 0.5 meV per V below parallel spins. The list leaves out further states, from +11.2 up.", "The electrons with a U may settle in several states, and this is the lowest that a search found in this cell."]}}